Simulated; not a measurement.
{"formula": "Y3ScO", "space_group": "Pm-3m", "property": "Bader charges", "method": {"name": "r²SCAN, with Bader's analysis of the density", "program": "our DFT code", "known_error": "In our tests on over 100 crystals, our DFT code's and VASP's mean charges of an element differed by 0.01 e in the median, and by about 0.3 e at most, in perchlorates, where our DFT code's match a calculation with all the electrons."}, "notes": ["A Bader charge is not an oxidation state: in a salt it's usually smaller, and in an alloy it also counts how the atoms share the space.", "Our own script averages the atoms' charges, and gives any maximum of the density on a bond between two like atoms of a non-metal or metalloid to those atoms.", "Electrons between the atoms, as in an electride, count as an atom's unless the density has a maximum there.", "The remaining notes are on the crystal's structure and ground state.", "r²SCAN can give a metal moments that are too large, or that the real one lacks, and can choose the wrong order."], "caution": "The crystal's structure or ground state is in some doubt; see the notes after the results.", "values": {"mean_charges_e": {"Y": 0.63, "Sc": -0.29, "O": -1.59}, "mean_basin_volumes_Å3": {"Y": 25.0, "Sc": 28.5, "O": 13.8}}, "structure": {"cell": {"a": 4.896}, "sites": [["Y", "3c", 0, 0.5, 0.5], ["Sc", "1a", 0, 0, 0], ["O", "1b", 0.5, 0.5, 0.5]], "relaxed_in": "r²SCAN", "starting_structure": "a calculated one from the Alexandria database"}, "ground_state": {"method": "r²SCAN", "program": "our DFT code", "energy_above_hull_meV_per_atom": 97, "magnetic_order": "antiferromagnetic"}, "notes_on_the_results": {"notes": ["The remaining notes are on the crystal's structure and ground state.", "In its magnetic order, a distortion strains the crystal by up to 1.4%, which is averaged out in the structure that is given."]}, "run_times": {"this_property": ["Our DFT code, r²SCAN single point with Bader charges (10 atoms, 384 k-points, spin-polarised): 24 s on 16 vCPUs (AMD EPYC)."]}}